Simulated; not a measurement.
{"formula": "Li2P2S6", "space_group": "C2/m", "property": "refractive index and optical absorption", "method": {"name": "r²SCAN by independent particles, moved to HSE06's gap, without excitons, local fields, phonons or spin–orbit coupling", "program": "dft", "known_error": "In our tests on 54 crystals with direct gaps over 1.2 eV, it missed the refractive index measured below the gap by 3% on average, while Abbe numbers were about a quarter too high, and absorption near the edge was often only half the measured."}, "notes": ["Local fields, which are strong in a molecule or a molecular ion, would lower the index most along its bonds, and can halve the birefringence.", "The onsets share the error of HSE06's gap. In our tests on 150 semiconductors to which it gave 1 to 4 eV, HSE06 missed the measured gap by 0.3 eV on average, and was up to about 1 eV too narrow in ionic ones.", "The remaining notes are on the crystal's structure and ground state.", "The gap in r²SCAN is typically 20 to 30% too narrow, by our tests."], "values": {"refractive_index_at_long_wavelengths": 2.22, "electronic_permittivity": 4.94, "refractive_index_at_589_nm": 2.33, "refractive_index_at_589_nm_by_polarisation": {"along b": 2.18, "nearly perpendicular to the ab plane": 2.35, "at 10° from a": 2.45}, "birefringence_at_long_wavelengths": 0.234, "birefringence_at_589_nm": 0.279, "abbe_number": 14, "onset_of_direct_absorption_at_1_per_μm_eV": 3.29, "onset_above_band_gap_eV": 0.42, "onset_of_direct_absorption_at_10_per_μm_eV": 3.45, "direct_absorption_at_589_nm_per_μm": 0, "efficiency_of_an_ideal_solar_cell_0.5_μm_thick_by_direct_absorption_percent": 2.0}, "structure": {"cell": {"a": 11.231, "b": 7.065, "c": 6.61, "beta": 125.88}, "sites": [["Li", "4g", 0, 0.2423, 0], ["P", "4i", 0.1519, 0, 0.5769], ["S", "4h", 0, 0.2205, 0.5], ["S", "4i", 0.1943, 0, 0.3226], ["S", "4i", 0.3199, 0, 0.9344]], "relaxed_in": "r²SCAN", "starting_structure": "a measured one from the Crystallography Open Database"}, "ground_state": {"method": "r²SCAN", "program": "dft", "energy_above_hull_meV_per_atom": 16, "magnetic_order": "none"}, "notes_on_the_results": {"notes": ["Every transition is moved up by 0.75 eV, which makes the least direct gap 3.24 eV, as in HSE06. The band gap in HSE06 is 2.87 eV, and without phonons nothing is absorbed between the two.", "The transition across r²SCAN's least direct gap, at Γ, is weak: its Kane energy 2|p|²/m is 0.11 eV, as a mean over polarisations. The first transition at that point whose mean Kane energy is 1 eV or more lies 0.63 eV higher.", "Some polarisation reaches 1 per μm at 3.24 eV, and at 3.34 eV all of them do, a spread of 0.09 eV. The first polarisation lies along b and the last at 21° from c, 90° apart.", "Up to 10 eV, the mean ε₂, smoothed, has peaks of 4.5 at 4.6 eV, 5.6 at 6.4 eV, 9.6 at 8.7 eV and 9.3 at 9.5 eV.", "Sunlight (AM1.5G) offers 2.6 mA/cm² above the band gap of 2.87 eV, of which a film 500 nm thick on a mirror, with no reflection at its front, absorbs 0.9 by direct transitions. With only the radiative loss of a perfect absorber with that gap, a film's efficiency would be 2.0%. With so indirect a gap a real film also absorbs with a phonon's help, as silicon does, and could be far more efficient."]}, "run_times": {"this_property": ["HSE06 single point with band energies (10 atoms, 48 k-points, bands at 4 k-points): 10 s on 16 vCPUs (AMD EPYC).", "r²SCAN single point with independent-particle optics, 2 runs (10 atoms, 75 k-points): 9 s (1 k-point for the optics, 17 empty bands) and 96 s (41 empty bands) on 4 vCPUs (AMD EPYC).", "Together these used 9.7 vCPU-minutes."]}}